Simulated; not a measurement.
{"series": "on α-cristobalite SiO₂(101) with 4.9 single silanols per nm²: first a precursor of Si binds at O–H and loses Cl as HCl; and in this step H₂ replaces the grafted group's Cl with H, releasing HCl", "what_changes": "the rest of the precursor", "about": "These values are gathered from the members' own records, and the series may have further members that aren't given here. A pair of members is compared in the methods that have both. The methods disagree on it if two put it in opposite orders, each by more than any stated margin, and it's otherwise too close to tell if one is within that margin. Signs are counted likewise. A percentage is null where the mean size is within the margin. Agreement between methods doesn't show that they're right.", "quantities": [{"quantity": "the barrier from the lowest earlier minimum on the surface to the saddle, in eV", "methods_and_checks": ["Plane-wave PAW DFT on slabs in VASP 6.6.1, with no zero-point terms. A learned potential proposed the structures, r²SCAN+rVV10 converged them, and any other method is a single point on those. This sort of step missed our check against measurements. Against 4 measured apparent activation energies, of silanes with silica's OH and of water with Al–CH₃, with zero-point terms added, r²SCAN+rVV10 was off by 0.27 eV on average (31% of their mean size), and too low in 2. On the same structures the error was 0.26 eV (30%) in HSE06-D3(BJ), 0.28 eV (33%) in rev-vdW-DF2, 0.48 eV (56%) in RPBE. Of 5 differences over 0.3 eV between those cases, r²SCAN+rVV10 had the right sign in 3, and was off by 0.45 eV (55%) on average. One reference was measured in supercritical CO₂, and one is our slope through two measured rates. No barrier of a metal precursor, or on a nitride, was checked. As a rough test of energies, one molecule's ligand exchanges in r²SCAN+rVV10 released this share of a whole cycle's measured heat, which includes the film's condensation: 72% for Al₂O₃. These checks, and any counts of repeated searches, are from calculations in our DFT code, another code. On our DFT code's structures for 81 cases, VASP's barriers and energies differed from that code's by a mean 0.016 eV in r²SCAN+rVV10 (1.4% of their mean size), by 0.009 eV or less in HSE06-D3(BJ) and RPBE (under 1%), and by 0.031 eV in rev-vdW-DF2 (3%). In the 38 quickest of 64 cases that were repeated whole, r²SCAN+rVV10's values differed by a median 0.013 eV (1%). But three of those searches ended with another path or site, and had values up to fourfold, or 1.5 eV, apart. RPBE has no dispersion term, so can put a state that dispersion binds, as it does a large adsorbed molecule, far too high. The methods' agreement is therefore also counted without it. A value “on a cluster” is a hybrid's on the slab, corrected to the named method on a cluster that is cut from it, and so isn't independent of that hybrid's."], "members": [{"member": "SiCl₄", "r²SCAN+rVV10": 2.2, "CCSD(T) on a cluster": 2.47, "HSE06-D3(BJ)": 2.21, "rev-vdW-DF2": 2.16, "RPBE": 2.24, "ωB97M-V on a cluster": 2.39}, {"member": "SiHCl₃", "r²SCAN+rVV10": 2.03, "CCSD(T) on a cluster": 2.31, "HSE06-D3(BJ)": 2.05, "rev-vdW-DF2": 2.0, "RPBE": 2.14, "ωB97M-V on a cluster": 2.19}, {"member": "Si₂Cl₆", "r²SCAN+rVV10": 1.97, "CCSD(T) on a cluster": 2.25, "HSE06-D3(BJ)": 1.99, "rev-vdW-DF2": 1.93, "RPBE": 2.09, "ωB97M-V on a cluster": 2.14}], "agreement": {"margin": 0.03, "all methods but CCSD(T) on a cluster and RPBE and ωB97M-V on a cluster": {"on_each_member's_sign": {"agree": 3, "disagree": 0}, "on_each_pair's_order": {"agree": 3, "disagree": 0}}, "all methods": {"on_each_member's_sign": {"agree": 3, "disagree": 0}, "on_each_pair's_order": {"agree": 3, "disagree": 0}}, "HSE06-D3(BJ) against r²SCAN+rVV10": {"on_each_member's_sign": {"agree": 3, "disagree": 0}, "on_each_pair's_order": {"agree": 3, "disagree": 0}, "mean_difference": 0.0167, "mean_absolute_difference_as_percent_of_the_mean_size": 0.8, "mean_absolute_difference_in_changes_between_members_as_percent_of_their_mean_size": 4.3}, "rev-vdW-DF2 against r²SCAN+rVV10": {"on_each_member's_sign": {"agree": 3, "disagree": 0}, "on_each_pair's_order": {"agree": 3, "disagree": 0}, "mean_difference": -0.0367, "mean_absolute_difference_as_percent_of_the_mean_size": 1.8, "mean_absolute_difference_in_changes_between_members_as_percent_of_their_mean_size": 4.3}, "CCSD(T) on a cluster against r²SCAN+rVV10": {"on_each_member's_sign": {"agree": 3, "disagree": 0}, "on_each_pair's_order": {"agree": 3, "disagree": 0}, "mean_difference": 0.277, "mean_absolute_difference_as_percent_of_the_mean_size": 13.4, "mean_absolute_difference_in_changes_between_members_as_percent_of_their_mean_size": 4.3}, "RPBE against r²SCAN+rVV10": {"on_each_member's_sign": {"agree": 3, "disagree": 0}, "on_each_pair's_order": {"agree": 3, "disagree": 0}, "mean_difference": 0.09, "mean_absolute_difference_as_percent_of_the_mean_size": 4.4, "mean_absolute_difference_in_changes_between_members_as_percent_of_their_mean_size": 34.8}, "ωB97M-V on a cluster against r²SCAN+rVV10": {"on_each_member's_sign": {"agree": 3, "disagree": 0}, "on_each_pair's_order": {"agree": 3, "disagree": 0}, "mean_difference": 0.173, "mean_absolute_difference_as_percent_of_the_mean_size": 8.4, "mean_absolute_difference_in_changes_between_members_as_percent_of_their_mean_size": 13.0}}}, {"quantity": "the largest rise on the whole way from the reactants to the products, any desorption included, in eV", "methods_and_checks": ["Plane-wave PAW DFT on slabs in VASP 6.6.1, with no zero-point terms. A learned potential proposed the structures, r²SCAN+rVV10 converged them, and any other method is a single point on those. This sort of step missed our check against measurements. Against 4 measured apparent activation energies, of silanes with silica's OH and of water with Al–CH₃, with zero-point terms added, r²SCAN+rVV10 was off by 0.27 eV on average (31% of their mean size), and too low in 2. On the same structures the error was 0.26 eV (30%) in HSE06-D3(BJ), 0.28 eV (33%) in rev-vdW-DF2, 0.48 eV (56%) in RPBE. Of 5 differences over 0.3 eV between those cases, r²SCAN+rVV10 had the right sign in 3, and was off by 0.45 eV (55%) on average. One reference was measured in supercritical CO₂, and one is our slope through two measured rates. No barrier of a metal precursor, or on a nitride, was checked. As a rough test of energies, one molecule's ligand exchanges in r²SCAN+rVV10 released this share of a whole cycle's measured heat, which includes the film's condensation: 72% for Al₂O₃. These checks, and any counts of repeated searches, are from calculations in our DFT code, another code. On our DFT code's structures for 81 cases, VASP's barriers and energies differed from that code's by a mean 0.016 eV in r²SCAN+rVV10 (1.4% of their mean size), by 0.009 eV or less in HSE06-D3(BJ) and RPBE (under 1%), and by 0.031 eV in rev-vdW-DF2 (3%). In the 38 quickest of 64 cases that were repeated whole, r²SCAN+rVV10's values differed by a median 0.013 eV (1%). But three of those searches ended with another path or site, and had values up to fourfold, or 1.5 eV, apart. RPBE has no dispersion term, so can put a state that dispersion binds, as it does a large adsorbed molecule, far too high. The methods' agreement is therefore also counted without it. A value “on a cluster” is a hybrid's on the slab, corrected to the named method on a cluster that is cut from it, and so isn't independent of that hybrid's."], "members": [{"member": "SiCl₄", "r²SCAN+rVV10": 2.2, "CCSD(T) on a cluster": 2.47, "HSE06-D3(BJ)": 2.21, "rev-vdW-DF2": 2.16, "RPBE": 2.31, "ωB97M-V on a cluster": 2.39}, {"member": "SiHCl₃", "r²SCAN+rVV10": 2.03, "CCSD(T) on a cluster": 2.31, "HSE06-D3(BJ)": 2.05, "rev-vdW-DF2": 2.0, "RPBE": 2.14, "ωB97M-V on a cluster": 2.19}, {"member": "Si₂Cl₆", "r²SCAN+rVV10": 1.97, "CCSD(T) on a cluster": 2.25, "HSE06-D3(BJ)": 1.99, "rev-vdW-DF2": 1.93, "RPBE": 2.14, "ωB97M-V on a cluster": 2.14}], "agreement": {"margin": 0.03, "all methods but CCSD(T) on a cluster and RPBE and ωB97M-V on a cluster": {"on_each_member's_sign": {"agree": 3, "disagree": 0}, "on_each_pair's_order": {"agree": 3, "disagree": 0}}, "all methods": {"on_each_member's_sign": {"agree": 3, "disagree": 0}, "on_each_pair's_order": {"agree": 2, "disagree": 0, "too_close_to_tell": 1}}, "HSE06-D3(BJ) against r²SCAN+rVV10": {"on_each_member's_sign": {"agree": 3, "disagree": 0}, "on_each_pair's_order": {"agree": 3, "disagree": 0}, "mean_difference": 0.0167, "mean_absolute_difference_as_percent_of_the_mean_size": 0.8, "mean_absolute_difference_in_changes_between_members_as_percent_of_their_mean_size": 4.3}, "rev-vdW-DF2 against r²SCAN+rVV10": {"on_each_member's_sign": {"agree": 3, "disagree": 0}, "on_each_pair's_order": {"agree": 3, "disagree": 0}, "mean_difference": -0.0367, "mean_absolute_difference_as_percent_of_the_mean_size": 1.8, "mean_absolute_difference_in_changes_between_members_as_percent_of_their_mean_size": 4.3}, "CCSD(T) on a cluster against r²SCAN+rVV10": {"on_each_member's_sign": {"agree": 3, "disagree": 0}, "on_each_pair's_order": {"agree": 3, "disagree": 0}, "mean_difference": 0.277, "mean_absolute_difference_as_percent_of_the_mean_size": 13.4, "mean_absolute_difference_in_changes_between_members_as_percent_of_their_mean_size": 4.3}, "RPBE against r²SCAN+rVV10": {"on_each_member's_sign": {"agree": 3, "disagree": 0}, "on_each_pair's_order": {"agree": 2, "disagree": 0, "too_close_to_tell": 1}, "mean_difference": 0.13, "mean_absolute_difference_as_percent_of_the_mean_size": 6.3, "mean_absolute_difference_in_changes_between_members_as_percent_of_their_mean_size": 26.1}, "ωB97M-V on a cluster against r²SCAN+rVV10": {"on_each_member's_sign": {"agree": 3, "disagree": 0}, "on_each_pair's_order": {"agree": 3, "disagree": 0}, "mean_difference": 0.173, "mean_absolute_difference_as_percent_of_the_mean_size": 8.4, "mean_absolute_difference_in_changes_between_members_as_percent_of_their_mean_size": 13.0}}}, {"quantity": "the saddle's energy from the gas, in eV", "methods_and_checks": ["Plane-wave PAW DFT on slabs in VASP 6.6.1, with no zero-point terms. A learned potential proposed the structures, r²SCAN+rVV10 converged them, and any other method is a single point on those. This sort of step missed our check against measurements. Against 4 measured apparent activation energies, of silanes with silica's OH and of water with Al–CH₃, with zero-point terms added, r²SCAN+rVV10 was off by 0.27 eV on average (31% of their mean size), and too low in 2. On the same structures the error was 0.26 eV (30%) in HSE06-D3(BJ), 0.28 eV (33%) in rev-vdW-DF2, 0.48 eV (56%) in RPBE. Of 5 differences over 0.3 eV between those cases, r²SCAN+rVV10 had the right sign in 3, and was off by 0.45 eV (55%) on average. One reference was measured in supercritical CO₂, and one is our slope through two measured rates. No barrier of a metal precursor, or on a nitride, was checked. As a rough test of energies, one molecule's ligand exchanges in r²SCAN+rVV10 released this share of a whole cycle's measured heat, which includes the film's condensation: 72% for Al₂O₃. These checks, and any counts of repeated searches, are from calculations in our DFT code, another code. On our DFT code's structures for 81 cases, VASP's barriers and energies differed from that code's by a mean 0.016 eV in r²SCAN+rVV10 (1.4% of their mean size), by 0.009 eV or less in HSE06-D3(BJ) and RPBE (under 1%), and by 0.031 eV in rev-vdW-DF2 (3%). In the 38 quickest of 64 cases that were repeated whole, r²SCAN+rVV10's values differed by a median 0.013 eV (1%). But three of those searches ended with another path or site, and had values up to fourfold, or 1.5 eV, apart. RPBE has no dispersion term, so can put a state that dispersion binds, as it does a large adsorbed molecule, far too high. The methods' agreement is therefore also counted without it. A value “on a cluster” is a hybrid's on the slab, corrected to the named method on a cluster that is cut from it, and so isn't independent of that hybrid's."], "members": [{"member": "SiCl₄", "r²SCAN+rVV10": 2.13, "CCSD(T) on a cluster": 2.4, "HSE06-D3(BJ)": 2.12, "rev-vdW-DF2": 2.09, "RPBE": 2.31, "ωB97M-V on a cluster": 2.31}, {"member": "SiHCl₃", "r²SCAN+rVV10": 1.98, "CCSD(T) on a cluster": 2.24, "HSE06-D3(BJ)": 1.97, "rev-vdW-DF2": 1.95, "RPBE": 2.16, "ωB97M-V on a cluster": 2.12}, {"member": "Si₂Cl₆", "r²SCAN+rVV10": 1.89, "CCSD(T) on a cluster": 2.16, "HSE06-D3(BJ)": 1.9, "rev-vdW-DF2": 1.85, "RPBE": 2.14, "ωB97M-V on a cluster": 2.06}], "agreement": {"margin": 0.03, "all methods but CCSD(T) on a cluster and RPBE and ωB97M-V on a cluster": {"on_each_member's_sign": {"agree": 3, "disagree": 0}, "on_each_pair's_order": {"agree": 3, "disagree": 0}}, "all methods": {"on_each_member's_sign": {"agree": 3, "disagree": 0}, "on_each_pair's_order": {"agree": 2, "disagree": 0, "too_close_to_tell": 1}}, "HSE06-D3(BJ) against r²SCAN+rVV10": {"on_each_member's_sign": {"agree": 3, "disagree": 0}, "on_each_pair's_order": {"agree": 3, "disagree": 0}, "mean_difference": -0.00333, "mean_absolute_difference_as_percent_of_the_mean_size": 0.5, "mean_absolute_difference_in_changes_between_members_as_percent_of_their_mean_size": 8.3}, "rev-vdW-DF2 against r²SCAN+rVV10": {"on_each_member's_sign": {"agree": 3, "disagree": 0}, "on_each_pair's_order": {"agree": 3, "disagree": 0}, "mean_difference": -0.0367, "mean_absolute_difference_as_percent_of_the_mean_size": 1.8, "mean_absolute_difference_in_changes_between_members_as_percent_of_their_mean_size": 4.2}, "CCSD(T) on a cluster against r²SCAN+rVV10": {"on_each_member's_sign": {"agree": 3, "disagree": 0}, "on_each_pair's_order": {"agree": 3, "disagree": 0}, "mean_difference": 0.267, "mean_absolute_difference_as_percent_of_the_mean_size": 13.3, "mean_absolute_difference_in_changes_between_members_as_percent_of_their_mean_size": 4.2}, "RPBE against r²SCAN+rVV10": {"on_each_member's_sign": {"agree": 3, "disagree": 0}, "on_each_pair's_order": {"agree": 2, "disagree": 0, "too_close_to_tell": 1}, "mean_difference": 0.203, "mean_absolute_difference_as_percent_of_the_mean_size": 10.2, "mean_absolute_difference_in_changes_between_members_as_percent_of_their_mean_size": 29.2}, "ωB97M-V on a cluster against r²SCAN+rVV10": {"on_each_member's_sign": {"agree": 3, "disagree": 0}, "on_each_pair's_order": {"agree": 3, "disagree": 0}, "mean_difference": 0.163, "mean_absolute_difference_as_percent_of_the_mean_size": 8.2, "mean_absolute_difference_in_changes_between_members_as_percent_of_their_mean_size": 16.7}}}, {"quantity": "the adsorption energy, in eV", "methods_and_checks": ["Plane-wave PAW DFT on slabs in VASP 6.6.1, with no zero-point terms. A learned potential proposed the structures, r²SCAN+rVV10 converged them, and any other method is a single point on those. This sort of step missed our check against measurements. Against 4 measured apparent activation energies, of silanes with silica's OH and of water with Al–CH₃, with zero-point terms added, r²SCAN+rVV10 was off by 0.27 eV on average (31% of their mean size), and too low in 2. On the same structures the error was 0.26 eV (30%) in HSE06-D3(BJ), 0.28 eV (33%) in rev-vdW-DF2, 0.48 eV (56%) in RPBE. Of 5 differences over 0.3 eV between those cases, r²SCAN+rVV10 had the right sign in 3, and was off by 0.45 eV (55%) on average. One reference was measured in supercritical CO₂, and one is our slope through two measured rates. No barrier of a metal precursor, or on a nitride, was checked. As a rough test of energies, one molecule's ligand exchanges in r²SCAN+rVV10 released this share of a whole cycle's measured heat, which includes the film's condensation: 72% for Al₂O₃. These checks, and any counts of repeated searches, are from calculations in our DFT code, another code. On our DFT code's structures for 81 cases, VASP's barriers and energies differed from that code's by a mean 0.016 eV in r²SCAN+rVV10 (1.4% of their mean size), by 0.009 eV or less in HSE06-D3(BJ) and RPBE (under 1%), and by 0.031 eV in rev-vdW-DF2 (3%). In the 38 quickest of 64 cases that were repeated whole, r²SCAN+rVV10's values differed by a median 0.013 eV (1%). But three of those searches ended with another path or site, and had values up to fourfold, or 1.5 eV, apart. RPBE has no dispersion term, so can put a state that dispersion binds, as it does a large adsorbed molecule, far too high. The methods' agreement is therefore also counted without it. A value “on a cluster” is a hybrid's on the slab, corrected to the named method on a cluster that is cut from it, and so isn't independent of that hybrid's."], "members": [{"member": "SiCl₄", "r²SCAN+rVV10": -0.07, "CCSD(T) on a cluster": -0.08, "HSE06-D3(BJ)": -0.09, "rev-vdW-DF2": -0.07, "RPBE": 0.07, "ωB97M-V on a cluster": -0.08}, {"member": "SiHCl₃", "r²SCAN+rVV10": -0.05, "CCSD(T) on a cluster": -0.07, "HSE06-D3(BJ)": -0.08, "rev-vdW-DF2": -0.05, "RPBE": 0.02, "ωB97M-V on a cluster": -0.07}, {"member": "Si₂Cl₆", "r²SCAN+rVV10": -0.08, "CCSD(T) on a cluster": -0.08, "HSE06-D3(BJ)": -0.09, "rev-vdW-DF2": -0.08, "RPBE": 0.06, "ωB97M-V on a cluster": -0.08}], "agreement": {"margin": 0.03, "all methods but CCSD(T) on a cluster and RPBE and ωB97M-V on a cluster": {"on_each_member's_sign": {"agree": 3, "disagree": 0}, "on_each_pair's_order": {"agree": 0, "disagree": 0, "too_close_to_tell": 3}}, "all methods": {"on_each_member's_sign": {"agree": 0, "disagree": 2, "too_close_to_tell": 1}, "on_each_pair's_order": {"agree": 0, "disagree": 0, "too_close_to_tell": 3}}, "HSE06-D3(BJ) against r²SCAN+rVV10": {"on_each_member's_sign": {"agree": 3, "disagree": 0}, "on_each_pair's_order": {"agree": 0, "disagree": 0, "too_close_to_tell": 3}, "mean_difference": -0.02, "mean_absolute_difference_as_percent_of_the_mean_size": 30.0, "mean_absolute_difference_in_changes_between_members_as_percent_of_their_mean_size": null}, "rev-vdW-DF2 against r²SCAN+rVV10": {"on_each_member's_sign": {"agree": 3, "disagree": 0}, "on_each_pair's_order": {"agree": 0, "disagree": 0, "too_close_to_tell": 3}, "mean_difference": 0.0, "mean_absolute_difference_as_percent_of_the_mean_size": 0.0, "mean_absolute_difference_in_changes_between_members_as_percent_of_their_mean_size": null}, "CCSD(T) on a cluster against r²SCAN+rVV10": {"on_each_member's_sign": {"agree": 3, "disagree": 0}, "on_each_pair's_order": {"agree": 0, "disagree": 0, "too_close_to_tell": 3}, "mean_difference": -0.01, "mean_absolute_difference_as_percent_of_the_mean_size": 15.0, "mean_absolute_difference_in_changes_between_members_as_percent_of_their_mean_size": null}, "RPBE against r²SCAN+rVV10": {"on_each_member's_sign": {"agree": 0, "disagree": 2, "too_close_to_tell": 1}, "on_each_pair's_order": {"agree": 0, "disagree": 0, "too_close_to_tell": 3}, "mean_difference": 0.117, "mean_absolute_difference_as_percent_of_the_mean_size": 175.0, "mean_absolute_difference_in_changes_between_members_as_percent_of_their_mean_size": null}, "ωB97M-V on a cluster against r²SCAN+rVV10": {"on_each_member's_sign": {"agree": 3, "disagree": 0}, "on_each_pair's_order": {"agree": 0, "disagree": 0, "too_close_to_tell": 3}, "mean_difference": -0.01, "mean_absolute_difference_as_percent_of_the_mean_size": 15.0, "mean_absolute_difference_in_changes_between_members_as_percent_of_their_mean_size": null}}}, {"quantity": "the reaction energy, in eV", "methods_and_checks": ["Plane-wave PAW DFT on slabs in VASP 6.6.1, with no zero-point terms. A learned potential proposed the structures, r²SCAN+rVV10 converged them, and any other method is a single point on those. This sort of step missed our check against measurements. Against 4 measured apparent activation energies, of silanes with silica's OH and of water with Al–CH₃, with zero-point terms added, r²SCAN+rVV10 was off by 0.27 eV on average (31% of their mean size), and too low in 2. On the same structures the error was 0.26 eV (30%) in HSE06-D3(BJ), 0.28 eV (33%) in rev-vdW-DF2, 0.48 eV (56%) in RPBE. Of 5 differences over 0.3 eV between those cases, r²SCAN+rVV10 had the right sign in 3, and was off by 0.45 eV (55%) on average. One reference was measured in supercritical CO₂, and one is our slope through two measured rates. No barrier of a metal precursor, or on a nitride, was checked. As a rough test of energies, one molecule's ligand exchanges in r²SCAN+rVV10 released this share of a whole cycle's measured heat, which includes the film's condensation: 72% for Al₂O₃. These checks, and any counts of repeated searches, are from calculations in our DFT code, another code. On our DFT code's structures for 81 cases, VASP's barriers and energies differed from that code's by a mean 0.016 eV in r²SCAN+rVV10 (1.4% of their mean size), by 0.009 eV or less in HSE06-D3(BJ) and RPBE (under 1%), and by 0.031 eV in rev-vdW-DF2 (3%). In the 38 quickest of 64 cases that were repeated whole, r²SCAN+rVV10's values differed by a median 0.013 eV (1%). But three of those searches ended with another path or site, and had values up to fourfold, or 1.5 eV, apart. RPBE has no dispersion term, so can put a state that dispersion binds, as it does a large adsorbed molecule, far too high. The methods' agreement is therefore also counted without it. A value “on a cluster” is a hybrid's on the slab, corrected to the named method on a cluster that is cut from it, and so isn't independent of that hybrid's."], "members": [{"member": "SiCl₄", "r²SCAN+rVV10": 0.87, "HSE06-D3(BJ)": 0.79, "rev-vdW-DF2": 0.82, "RPBE": 0.59}, {"member": "SiHCl₃", "r²SCAN+rVV10": 0.98, "HSE06-D3(BJ)": 0.9, "rev-vdW-DF2": 0.94, "RPBE": 0.75}, {"member": "Si₂Cl₆", "r²SCAN+rVV10": 0.99, "CCSD(T) on a cluster": 0.92, "HSE06-D3(BJ)": 0.92, "rev-vdW-DF2": 0.96, "RPBE": 0.81, "ωB97M-V on a cluster": 0.94}], "agreement": {"margin": 0.03, "all methods but RPBE and CCSD(T) on a cluster and ωB97M-V on a cluster": {"on_each_member's_sign": {"agree": 3, "disagree": 0}, "on_each_pair's_order": {"agree": 2, "disagree": 0, "too_close_to_tell": 1}}, "all methods": {"on_each_member's_sign": {"agree": 3, "disagree": 0}, "on_each_pair's_order": {"agree": 2, "disagree": 0, "too_close_to_tell": 1}}, "HSE06-D3(BJ) against r²SCAN+rVV10": {"on_each_member's_sign": {"agree": 3, "disagree": 0}, "on_each_pair's_order": {"agree": 2, "disagree": 0, "too_close_to_tell": 1}, "mean_difference": -0.0767, "mean_absolute_difference_as_percent_of_the_mean_size": 8.1, "mean_absolute_difference_in_changes_between_members_as_percent_of_their_mean_size": 8.3}, "rev-vdW-DF2 against r²SCAN+rVV10": {"on_each_member's_sign": {"agree": 3, "disagree": 0}, "on_each_pair's_order": {"agree": 2, "disagree": 0, "too_close_to_tell": 1}, "mean_difference": -0.04, "mean_absolute_difference_as_percent_of_the_mean_size": 4.2, "mean_absolute_difference_in_changes_between_members_as_percent_of_their_mean_size": 16.7}, "RPBE against r²SCAN+rVV10": {"on_each_member's_sign": {"agree": 3, "disagree": 0}, "on_each_pair's_order": {"agree": 2, "disagree": 0, "too_close_to_tell": 1}, "mean_difference": -0.23, "mean_absolute_difference_as_percent_of_the_mean_size": 24.3, "mean_absolute_difference_in_changes_between_members_as_percent_of_their_mean_size": 83.3}}}]}